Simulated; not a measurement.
{"formula": "YNiRuP2", "space_group": "I-4m2", "property": "relaxed structure and formation energy", "method": {"name": "r²SCAN", "program": "dft", "known_error": "On magnetic metals in our tests, it missed measured formation enthalpies by 0.08 eV per atom and volumes by 2% on average. Its competing phases and elements may have used any of our builds. Put on one zero, their energies agreed within 0.13 meV per atom in nine of ten, but about one magnetic run in fifty ended in another state."}, "notes": ["A learned potential took the relaxation's first steps, and DFT finished it. No distortion of lower symmetry was looked for, except any that an order of spins or orbitals brings, so the crystal may be unstable against one.", "The hull is built from a list of measured and predicted phases of these elements, in the same method. Most of those were relaxed by a learned potential and then loosely by DFT, which in a few left the potential's cell as it was.", "In our tests the cohesive energies of 22 transition metals missed by 0.4 eV per atom on average, and a compound carries its elements' errors in proportion.", "The states at the Fermi level are averaged over about 0.1 eV.", "Our list of phases has no other structure of this formula, so none was compared."], "caution": "Some of these results are doubtful; see the notes after them.", "values": {"formation_energy_eV_per_atom": -1.02, "energy_above_hull_meV_per_atom": 96, "cohesive_energy_eV_per_atom": 5.39, "band_gap_eV": 0.0, "states_at_fermi_level_per_eV_per_atom": 0.54, "unenhanced_sommerfeld_coefficient_mJ_per_K2_per_mol_of_atoms": 1.26, "density_g_per_cm3": 6.99, "volume_Å3_per_atom": 14.75, "magnetic_order": "antiferromagnetic", "kind_of_order_is_decided_in_this_method": false, "net_moment_μB_per_formula_unit": 0.0, "dimensions_of_bonding": 3, "is_polar": false, "nearest_neighbours_Å": {"P–P": 2.32, "Ni–P": 2.33, "Ru–P": 2.33, "Y–P": 2.99}, "neighbours": {"Y": "8 P at 2.99 Å, 4 Ni at 3.12 Å and 4 Ru at 3.12 Å [2 more P at 3.71 Å]", "Ni": "4 P at 2.33 Å, 4 Ru at 2.75 Å and 4 Y at 3.12 Å [NiP₄ tetrahedron, angles 107 to 114°]", "Ru": "4 P at 2.33 Å, 4 Ni at 2.75 Å and 4 Y at 3.12 Å [RuP₄ tetrahedron, angles 107 to 114°]", "P": "1 P at 2.32 Å, 2 Ni at 2.33 Å, 2 Ru at 2.33 Å and 4 Y at 2.99 Å"}, "shortest_distances_of_other_pairs_Å": {"Y–Y": 3.89, "Ni–Ni": 3.89, "Ru–Ru": 3.89}, "lowest_mixture_of_other_formulas": [{"formula": "YRu2P2", "space_group": "I4/mmm", "share_of_atoms": 0.45, "formation_energy_eV_per_atom": -1.133, "structure_is_from": "the Materials Project"}, {"formula": "Y6Ni20P13", "space_group": "P-6", "share_of_atoms": 0.39, "formation_energy_eV_per_atom": -0.968, "structure_is_from": "the Materials Project"}, {"formula": "YP", "space_group": "Fm-3m", "share_of_atoms": 0.1, "formation_energy_eV_per_atom": -1.872, "structure_is_from": "the Materials Project"}, {"formula": "RuP2", "space_group": "Pnnm", "share_of_atoms": 0.06, "formation_energy_eV_per_atom": -0.69, "structure_is_from": "the Materials Project"}], "energy_above_that_mixture_meV_per_atom": 96}, "structure": {"cell": {"a": 3.891, "c": 9.743}, "sites": [["Y", "2a", 0, 0, 0], ["Ni", "2c", 0, 0.5, 0.25], ["Ru", "2d", 0, 0.5, 0.75], ["P", "4e", 0, 0, 0.3809]], "relaxed_in": "r²SCAN", "before_relaxation": {"source": "a calculated one from the Alexandria database", "space_group": "I-4m2", "cell": {"a": 3.902, "c": 9.827}, "sites": [["Y", "2a", 0, 0, 0], ["Ni", "2c", 0, 0.5, 0.25], ["Ru", "2d", 0, 0.5, 0.75], ["P", "4e", 0, 0, 0.3821]]}}, "notes_on_the_results": {"notes": ["Through its 8 P, Y shares faces with 4 Y, edges with 4 Y, 4 Ni and 4 Ru, and corners with 8 Ni and 8 Ru. Through its 4 P, Ni shares edges with 4 Y and 4 Ru, and corners with 8 Y and 4 Ni (Ni–P–Ni 114°). Through its 4 P, Ru shares edges with 4 Y and 4 Ni, and corners with 8 Y and 4 Ru (Ru–P–Ru 114°).", "The formation energy is relative to hcp Y (ferromagnetic in r²SCAN, unlike the real metal; the moments lower that metal by about 40 meV per Y atom), ferromagnetic fcc Ni, hcp Ru and black P (measured enthalpies usually start from red P or else from white P, which lies higher).", "The magnetic order is undecided, since the lowest states are too close to rank with confidence. DFT often gives a metal weak moments that the real one lacks, so this one's may not be real."]}, "run_times": {"relaxation_and_ground_state": ["The learned potential PET-OMat, first guess at the structure, which DFT may not use (5 atoms): 11 s on 4 vCPUs (Intel Xeon).", "r²SCAN single point, 10 runs: from 6 s (5 atoms, 147 k-points, spin-polarised) to 40 s (10 atoms, 600 k-points, spin-polarised) on 4 vCPUs, summing to 3.2 min.", "r²SCAN single point, 2 runs (20 atoms, 128 k-points, spin-polarised, light settings): 11 to 31 s each on 16 vCPUs.", "r²SCAN relaxation (5 atoms, 512 k-points, spin-polarised, 5 steps): 37 s on 4 vCPUs (Intel Xeon).", "r²SCAN relaxation (10 atoms, 600 k-points, spin-polarised, 5 steps): 21 s on 16 vCPUs (Intel Xeon).", "r²SCAN single point (5 atoms, 512 k-points, spin-polarised, light settings): 38 s on 4 vCPUs (Intel Xeon).", "r²SCAN single point, 2 runs (10 atoms, 288 k-points, spin-polarised, light settings): 20 to 41 s each on 16 vCPUs.", "r²SCAN single point with band energies (10 atoms, 600 k-points, bands at 160 k-points, spin-polarised): 38 s on 16 vCPUs (AMD EPYC).", "Together these used 62 vCPU-minutes."]}}